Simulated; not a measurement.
{"formula": "Sc2Cu4Ga3", "space_group": "Cmce", "property": "plasma frequency and Fermi velocity", "method": {"name": "r²SCAN", "program": "The DFT code and BoltzTraP2 26.3.1", "known_error": "In our tests on 28 metals, its plasma frequencies missed the measured ones by 13% in the median and were mostly too high, most of all in the magnets Fe and FeSn, at 1.7 and 2.6 times the measured."}, "notes": ["BoltzTraP2 interpolated the bands from 2423 irreducible k-points. The sums over the Fermi surface are at 300 K, without spin–orbit coupling. The plasma frequency is Drude's, unscreened. All electrons are taken to have one mean free path λ, which isn't calculated. Correlations that make electrons heavier are left out."], "structure": {"cell": {"a": 5.255, "b": 14.772, "c": 7.031}, "sites": [["Sc", "8f", 0, 0.0988, 0.3956], ["Cu", "8e", 0.25, 0.4281, 0.25], ["Cu", "8f", 0, 0.168, 0.0096], ["Ga", "4a", 0, 0, 0], ["Ga", "8e", 0.25, 0.2592, 0.25]], "relaxed_in": "r²SCAN", "starting_structure": "a calculated one from the Alexandria database"}, "values": {"plasma_frequency_eV": 3.89, "rms_fermi_velocity_1e5_m_per_s": 4.2, "resistivity_times_mean_free_path_1e-16_ohm_m2": 14.8, "lowest_plasma_frequency_eV": 3.26, "highest_plasma_frequency_eV": 4.5, "resistivity_times_mean_free_path_along_best_axis_1e-16_ohm_m2": 11.7, "resistivity_times_mean_free_path_along_worst_axis_1e-16_ohm_m2": 20.0}, "ground_state": {"method": "r²SCAN", "program": "dft", "energy_above_hull_meV_per_atom": 67, "magnetic_order": "none"}, "notes_on_the_results": {"notes": ["The plasma frequency is 4.50 eV along a, 3.80 along c and 3.26 along b, with a root mean square of 3.89. On their own k-mesh, these sums have 0.50 states per eV and atom at the Fermi level.", "The resistivity times λ is 11.7 × 10⁻¹⁶ Ω m² along a, 14.9 along c and 20.0 along b, with a harmonic mean of 14.8."]}, "run_times": {"this_property": ["r²SCAN single point with band energies, 13 runs (18 atoms, 160 k-points): from 21 s (bands at 70 k-points) to 1.9 min (bands at 606 k-points) on 16 vCPUs (Intel Xeon), summing to 15 min.", "BoltzTraP2, band interpolation and Boltzmann transport, 5 runs (18 atoms, 10 bands): from 4 s (70 irreducible k-points) to 43 s (2,423 irreducible k-points) on 4 vCPUs (AMD EPYC), summing to 63 s.", "Together these used 4.0 vCPU-hours."]}}